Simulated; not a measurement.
{"property": "binding of a point defect to a dislocation", "host": "Ge", "host_structure": "diamond-cubic", "dislocation": "perfect screw dislocation", "burgers_vector": "1/2⟨110⟩, 4.02 Å long", "line": "⟨110⟩", "form": "glide set, reconstructed with a double period, which in r²SCAN lies 0.06 eV/Å above the lowest form found", "defect": "P in place of Ge", "series": ["Substitutes for Ge, and its vacancy, at the perfect screw dislocation (glide set) in Ge, by defect", "P in place of Ge at the dislocations of Ge, by dislocation", "Substitutional P at the perfect screw dislocation (glide set) in diamond-cubic elements, by host"], "definition": "The defect's energy in the perfect crystal less that at its best place found at the core, each over the same cell without it, so that a positive value means attraction. The defect is defined by the atoms added and removed, and may take any shape. The main value has the Fermi level 48% of the way up each method's own gap, which is about as near to the middle as the clean cores stay neutral in HSE06, and on each side the charge that HSE06 makes stable there, among those found. The cores' own bands keep their filling.", "cell": "A periodic cell of 576 atoms, 16.1 Å long along the line, has two straight dislocations of opposite sign. Each lies 20 Å from the nearest other, and the cell was strained to cancel its mean stress, except along the line. They were begun undissociated, and the cell is too small for widely split partials. One dislocation takes the defect.", "method": "Plane-wave PAW DFT in our DFT code, at 0 K, with no vibrations or spin–orbit coupling. Every run has a cutoff of 330 eV (the middle of its fade, and below the program's default for many elements), with our DFT code's larger frozen core for Ge, and Gaussian smearing of 0.01 eV. r²SCAN relaxed the structures, at its own lattice. The values in HSE06 and a dielectric-dependent r²SCAN hybrid (5.6% exact exchange, which is 1/ε∞ in r²SCAN) are single points on those. Each supercell's energy follows our DFT code's search for lower electronic states, magnetic ones included. The reference is a perfect supercell of 576 atoms with the same length along the line. Forces are under 0.02 eV/Å, at the k-point (¼, ¼, ¼). Charged cells have Kumagai and Oba's correction, with r²SCAN's static permittivity (a mean of 17.7), and the two cells are aligned by the potential at the atoms farthest from the cores. A charge counts only where our own test finds its carriers bound to the defect, and not spread through the cell or along a core. A carrier that only a hybrid's own relaxation would trap is missed.", "search": "At the core the learned potential PET-MAD made 63 relaxations, from unlike sites and from random leaps. At each charge of the main search another learned potential relaxed 42 starts. DFT relaxed 19 structures: the lowest of those and some sites picked for their strain or bonding, and at other charges its own lowest and some with a bond opened. The perfect crystal was searched likewise, with 5 in DFT.", "known_errors": "This kind of calculation missed its small check against measurements. In Si, r²SCAN binds neutral O 44% and neutral B 90% more strongly than measured, and neutral Au 53% more weakly, though measurements average over sites. A weaker check of sites, mostly against images of nitride alloys, passed with 9 of 10: in eight cases in GaN, AlN and diamond (four from one experiment) r²SCAN puts the solute on the observed side of the core, as its size alone would, and in GaN it picks the dislocation that gathers more Al, but not the one that gathers more Mg. Binding energies in other hosts, and the charge levels, are unchecked. In 15 repeats, a cell with 1.8 times the atoms changed r²SCAN's binding by 0.025 eV (3%) on average, and by up to 0.08 eV (20%) for a charged dopant in GaAs. In 5, a longer line changed it by 0.016 eV (1%) on average. In 29 random cases, two searches from different seeds, one twice as wide and neither with exchanges of atoms, gave main values within 0.05 eV in 25. For a vacancy and an interstitial in SiC they differed by 0.6 and 0.7 eV (19 and 66%). In 6 cases the energy at some charge differed by over 0.1 eV, so the other charges and the levels are less sure. On 67 bindings in 14 semiconductors, r²SCAN in VASP differed by 0.024 eV (2%) on average, and at most by 0.18 eV (43%), for Cu in InP. That leaves out five in which VASP ended in another spin state, and those in which it gave no value. In 58 tests of r²SCAN, PBEsol and RPBE on small cells, these settings gave forces within 0.5% of those at 600 eV with the default cores.", "doubts": ["Some of these results are doubtful; see the notes after them."], "charge": {"at_the_core": 1, "in_the_perfect_crystal": 1}, "binding_energy_eV": {"r²SCAN": 0.19, "HSE06": 0.19, "dielectric-dependent r²SCAN hybrid": 0.2}, "agreement": "All find attraction. They span 0.01 eV, or 5% of their mean size.", "by_charge": {"+1": {"r²SCAN at the core": "4 Ge at 2.38–2.47 Å, 0.0 μB", "r²SCAN in the perfect crystal": "4 Ge at 2.43 Å, 0.0 μB", "binding_eV": {"r²SCAN": 0.19, "HSE06": 0.19}}, "0": {"r²SCAN at the core": "3 Ge at 2.34–2.39 Å, 1.0 μB, but not stable while the clean core is neutral, so the core itself may hold these carriers", "r²SCAN in the perfect crystal": "leaves electrons in a band"}, "−1": {"r²SCAN at the core": "4 Ge at 2.34–2.85 Å, 0.0 μB, but not stable while the clean core is neutral, so the core itself may hold these carriers", "r²SCAN in the perfect crystal": "3 Ge at 2.34 Å, 0.0 μB, and metastable, as freeing carriers to a band gains 1.23 eV"}, "−3": {"r²SCAN at the core": "leaves electrons in a band", "r²SCAN in the perfect crystal": "not calculated"}}, "charge_levels": {"about": "Transitions between the charges that count, in eV above the perfect crystal's valence edge, so with no shallow, hydrogen-like ones. HSE06 has only the charges that r²SCAN makes stable in or near its gap, at the core or in the crystal. The core's are given only within the window in which the clean core stays neutral, as judged by the clean array's bands and by opening a bond to trap two carriers.", "r²SCAN": {"crystal's_gap": 0.34, "in_the_perfect_crystal": "none found", "window": [0.05, 0.15], "at_the_core": "none found", "binding_eV_with_the_Fermi_level_at_the_window's_ends": [0.19, 0.19]}, "HSE06": {"crystal's_gap": 0.77, "in_the_perfect_crystal": "none found", "window": [0.17, 0.42], "at_the_core": "none found", "binding_eV_with_the_Fermi_level_at_the_window's_ends": [0.19, 0.2]}}, "by_place": {"about": "r²SCAN's binding at each unlike place that it relaxed, with the charge +1 there and in the perfect crystal.", "columns": ["x from the core's middle (Å)", "y", "the clean site's volume (% over the crystal's)", "nearest atoms", "binding (eV)"], "rows": [[-4.3, 0.5, -3.3, "4 Ge at 2.38–2.47 Å", 0.19], [-0.7, 3.0, -0.1, "4 Ge at 2.38–2.52 Å", 0.14], [1.3, 3.9, 2.8, "4 Ge at 2.35–2.55 Å", 0.1], [0.8, -0.6, 5.5, "4 Ge at 2.37–2.77 Å", 0.05], [-9.8, -10.3, 0.3, "4 Ge at 2.43–2.44 Å", 0.01, "between the dislocations"], [0.7, -2.9, 5.5, "4 Ge at 2.43–2.50 Å", 0.0], [2.9, 2.8, 2.8, "4 Ge at 2.34–2.66 Å", -0.01]]}, "structures_in_r²SCAN": {"about": "Of the main states. Atoms are given in Å from the guest, with z along the line, and at the core y normal to {111}. The crystal's nearest neighbours are 2.46 Å apart. A Löwdin charge depends on its basis, and suits only a comparison of the two places.", "clean_core": {"period_ang": 8.03, "in_8.03_ang_of_line": {"rings_of_3_4_5_or_7_atoms": {"5": 4, "7": 8}, "atoms_without_their_four_usual_neighbours": {}}, "shortest_and_longest_bonds_ang": {"Ge–Ge": [2.4, 2.64]}, "least_and_greatest_bond_angle_deg": [92, 126]}, "at_the_core": {"ang_from_the_core's_middle": 4.3, "clean_site's_Voronoi_volume_percent_over_the_crystal's": -3.3, "clean_site's_neighbours": {"Ge": 4}, "electron's_potential_energy_at_the_clean_site_over_the_far_atoms'_eV": 0.1, "nearest_atoms": "4 Ge at 2.38–2.47 Å", "ang_off_its_site": 0.02, "host_atoms_that_moved_over_0.3_bonds": 0, "Lowdin_charge_e": 0.07, "moment_added_to_the_cell_muB": 0.0, "charge_correction_eV": 0.04, "atoms": ["P 0.00 0.00 0.00", "Ge 1.18 -0.85 -1.88", "Ge -2.22 -0.85 0.07", "Ge 0.05 2.43 -0.31", "Ge 1.33 -0.78 1.94", "Ge 3.46 0.14 0.99", "Ge 3.42 0.09 -1.62", "Ge 1.40 -3.29 -1.32", "Ge -1.12 3.25 1.70", "Ge -3.35 -0.02 -2.00", "Ge -3.34 -0.02 2.08", "Ge -2.08 -3.32 0.44", "Ge 0.16 0.01 3.98", "Ge 0.16 0.01 -4.04", "Ge 2.35 3.37 -0.61", "Ge -1.12 3.25 -2.34", "Ge 1.40 -3.25 2.62"]}, "in_the_perfect_crystal": {"nearest_atoms": "4 Ge at 2.43 Å", "ang_off_its_site": 0.0, "host_atoms_that_moved_over_0.3_bonds": 0, "Lowdin_charge_e": 0.07, "moment_added_to_the_cell_muB": 0.0, "charge_correction_eV": 0.04, "atoms": ["P 0.00 0.00 0.00", "Ge 0.00 2.43 0.00", "Ge -2.29 -0.81 0.00", "Ge 1.15 -0.81 -1.99", "Ge 1.15 -0.81 1.99", "Ge 1.15 -3.28 -1.99", "Ge 2.33 3.26 0.00", "Ge 3.48 0.01 -1.99", "Ge 1.15 -3.28 1.99", "Ge 3.48 0.01 1.99", "Ge -1.17 3.26 2.02", "Ge -1.17 3.26 -2.02", "Ge -3.46 0.01 -2.02", "Ge -3.46 0.01 2.02", "Ge -2.29 -3.28 0.00", "Ge -0.02 0.01 -4.01", "Ge -0.02 0.01 4.01"]}}, "notes_on_the_results": {"doubts": ["With the guest replaced by Ge again, the dislocation relaxed up to 0.40 eV below the clean cell in r²SCAN. In every method such a fall is taken off the binding of each state whose core has changed in that way, which the main one's hasn't. A state that is only about halfway there is unsure by the whole fall, and a level includes any difference between its two charges' falls.", "In r²SCAN the clean cell would itself take up charge at that Fermi level, so the neutral line isn't the true reference there.", "Our DFT code warned of gap_may_close in HSE06 and the dielectric-dependent r²SCAN hybrid."]}, "run_times": ["r²SCAN relaxation of the host alone in the dipole's cell, with a search for lower electronic states, in our DFT code (576 atoms): 391 s on 32 vCPUs (AMD EPYC).", "a search of a defect's sites and shapes, with the learned potential PET-MAD, 2 runs (576 atoms): 132 to 265 s each on 16 vCPUs (AMD EPYC, Intel Xeon).", "r²SCAN relaxation of the defect in the dipole's cell, with a search for lower electronic states, in our DFT code, 17 runs (576 atoms): 555 to 1,518 s each on 32 vCPUs (AMD EPYC, Intel Xeon).", "relaxations with a learned potential, and not DFT, 7 runs (576 atoms): 3 to 16 s each on one shared H100.", "r²SCAN relaxation of the defect in the dipole's cell, with a search for lower electronic states, in our DFT code, 2 runs (576 atoms): 36 to 38 s each on one H100.", "r²SCAN relaxation of the host after the guest has left, in the dipole's cell, with a search for lower electronic states, in our DFT code (576 atoms): 883 s on 32 vCPUs (Intel Xeon).", "HSE06 single point of the defect in the dipole's cell, with a search for lower electronic states, in our DFT code, 2 runs (576 atoms): 46 to 50 s each on one H200.", "HSE06 single point of the host alone in the dipole's cell, with a search for lower electronic states, in our DFT code (576 atoms): 47 s on one H200.", "r²SCAN relaxation of carriers that the clean core traps, in the dipole's cell, with a search for lower electronic states, in our DFT code, 2 runs (576 atoms): 489 to 642 s each on 32 vCPUs (AMD EPYC).", "dielectric-dependent r²SCAN hybrid single point of the defect in the dipole's cell, with a search for lower electronic states, in our DFT code (576 atoms): 60 s on one H200.", "dielectric-dependent r²SCAN hybrid single point of the host alone in the dipole's cell, with a search for lower electronic states, in our DFT code (576 atoms): 63 s on one H100.", "r²SCAN relaxation of the host alone in the perfect supercell, with a search for lower electronic states, in our DFT code (576 atoms): 359 s on 32 vCPUs (AMD EPYC).", "r²SCAN relaxation of the defect in the perfect supercell, with a search for lower electronic states, in our DFT code, 5 runs (576 atoms): 346 to 1,069 s each on 32 vCPUs (AMD EPYC).", "HSE06 single point of the defect in the perfect supercell, with a search for lower electronic states, in our DFT code (576 atoms): 54 s on one H100.", "HSE06 single point of the host alone in the perfect supercell, with a search for lower electronic states, in our DFT code (576 atoms): 46 s on one H200.", "dielectric-dependent r²SCAN hybrid single point of the defect in the perfect supercell, with a search for lower electronic states, in our DFT code (576 atoms): 58 s on one H200.", "dielectric-dependent r²SCAN hybrid single point of the host alone in the perfect supercell, with a search for lower electronic states, in our DFT code (576 atoms): 62 s on one H200."]}